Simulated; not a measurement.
{"formula": "KNaHgTe2", "space_group": "I-4m2", "property": "spin–orbit splittings at the band edges", "method": {"name": "r²SCAN with spin–orbit coupling", "program": "dft", "known_error": "In our tests on 11 semiconductors with no atom heavier than tellurium, r²SCAN's split-off energies were typically 5% under the measured ones (in Carrier and Wei, arXiv:cond-mat/0403409), while its gaps are usually too narrow, and its spin splittings have had only one test against measurement (Sakano et al., arXiv:1205.3005)."}, "notes": ["The bands, and so the gap, were made self-consistent with spin–orbit coupling, with no atom moved.", "Coordinates of k are in the reciprocal axes of the conventional cell.", "The remaining notes are on the crystal's structure and ground state.", "The ground state's two gaps alone don't show whether spin–orbit coupling has inverted the bands.", "Without spin–orbit coupling, a narrow gap in r²SCAN+rVV10 of a compound of Sb, Te, Hg or Tl can be too wide as well as too narrow.", "With spin–orbit coupling a gap in r²SCAN+rVV10 is usually too narrow, unless the bands are inverted, so it needn't be nearer the real one than the gap without."], "caution": "Some of these results are doubtful; see the notes after them.", "structure": {"cell": {"a": 4.639, "c": 15.137}, "sites": [["K", "2a", 0, 0, 0], ["Na", "2c", 0, 0.5, 0.25], ["Hg", "2d", 0, 0.5, 0.75], ["Te", "4e", 0, 0, 0.3712]], "relaxed_in": "r²SCAN+rVV10", "starting_structure": "a calculated one from the Alexandria database"}, "values": {"r²SCAN_gap_without_the_coupling_eV": 0.6, "r²SCAN_gap_with_the_coupling_eV": 0.47, "valence_top_at": "near k = (0.01, 0.01, 0)", "conduction_bottom_at": "near k = (0.01, 0.01, 0)", "valence_spin_splitting_meV": 5, "valence_spin_splitting_coefficient_α_eV_Å": 0.17, "conduction_spin_splitting_meV": 10, "conduction_spin_splitting_coefficient_α_eV_Å": 0.38}, "ground_state": {"method": "r²SCAN+rVV10", "program": "dft", "energy_above_hull_meV_per_atom": 21, "magnetic_order": "none"}, "notes_on_the_results": {"notes": ["In so narrow a gap the coupling may have inverted the bands, which this calculation doesn't check.", "Without the coupling, the valence edge at Γ has three levels within 455 meV. With it, the second pair of levels there lies 368 meV lower than the first, and the third 980 meV lower. The closest fit to one threefold level has a split-off energy of 720 meV. That doesn't count as a value, since levels so far apart may be unrelated, and fit by chance.", "Without the coupling, the conduction edge isn't a threefold level that lies clear of the other bands, so it gets no split-off energy.", "Spins at the valence edge: the band's two branches lie 4.5 meV apart. The edge lies 0.013 Å⁻¹ from Γ, where time reversal makes them meet, and 1.2 meV higher than the band there. Near Γ they part by 2αk, with a linear coefficient α of 0.17 eV Å across [0 0 1] and next to nothing along it. The spins turn the opposite way to k as k goes round the point, in Dresselhaus's pattern. Their component along any one axis makes up at most 50% of their squared length, with each direction of k weighted by its splitting squared. Rashba's pattern makes up 0% of the spins' squared length, with the same weights.", "Spins at the conduction edge: the band's two branches lie 10 meV apart. The edge lies 0.013 Å⁻¹ from Γ, where time reversal makes them meet, and under 1 meV lower than the band there. Near Γ they part by 2αk, with a linear coefficient α of 0.38 eV Å across [0 0 1] and next to nothing along it. The spins turn the opposite way to k as k goes round the point, in Dresselhaus's pattern. Their component along any one axis makes up at most 50% of their squared length, with each direction of k weighted by its splitting squared. Rashba's pattern makes up 0% of the spins' squared length, with the same weights.", "The remaining notes are on the crystal's structure and ground state.", "The crystal lies 21 meV per atom above another structure of this formula, one from our own calculations in space group Cm."]}, "run_times": {"this_property": ["r²SCAN single point, 2 runs (5 atoms): 13 s (75 k-points) and 14 s (243 k-points) on 4 vCPUs (Intel Xeon).", "r²SCAN single point with band energies, 2 runs (5 atoms, 147 k-points): 17 s (bands at 3 k-points) and 36 s (bands at 87 k-points) on 4 vCPUs (Intel Xeon).", "r²SCAN+SOC single point with band energies (5 atoms, 100 k-points, with a search for the band edges over many further k-points): 28 s on 16 vCPUs (Intel Xeon).", "Together these used 13 vCPU-minutes."]}}